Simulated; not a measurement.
{"formula": "Y2CSb", "space_group": "R-3m", "property": "plasma frequency and Fermi velocity", "method": {"name": "r²SCAN", "program": "The DFT code and BoltzTraP2 26.3.1", "known_error": "In our tests on 28 metals, its plasma frequencies missed the measured ones by 13% in the median and were mostly too high, most of all in the magnets Fe and FeSn, at 1.7 and 2.6 times the measured."}, "notes": ["BoltzTraP2 interpolated the bands from 598 irreducible k-points. The sums over the Fermi surface are at 300 K, without spin–orbit coupling. The plasma frequency is Drude's, unscreened. All electrons are taken to have one mean free path λ, which isn't calculated. Correlations that make electrons heavier are left out."], "structure": {"cell": {"a": 3.694, "c": 22.452}, "sites": [["Y", "6c", 0, 0, 0.274], ["C", "3a", 0, 0, 0], ["Sb", "3b", 0, 0, 0.5]], "relaxed_in": "r²SCAN", "starting_structure": "a calculated one from the Alexandria database"}, "values": {"plasma_frequency_eV": 4.48, "rms_fermi_velocity_1e5_m_per_s": 8.16, "resistivity_times_mean_free_path_1e-16_ohm_m2": 21.1, "lowest_plasma_frequency_eV": 0.97, "highest_plasma_frequency_eV": 5.44, "resistivity_times_mean_free_path_along_best_axis_1e-16_ohm_m2": 14.5, "resistivity_times_mean_free_path_along_worst_axis_1e-16_ohm_m2": 262}, "ground_state": {"method": "r²SCAN", "program": "dft", "energy_above_hull_meV_per_atom": 136, "magnetic_order": "none"}, "notes_on_the_results": {"notes": ["The plasma frequency is 5.44 eV in the ab plane and 0.97 along c, with a root mean square of 4.48. On their own k-mesh, these sums have 0.26 states per eV and atom at the Fermi level.", "The resistivity times λ is 14.5 × 10⁻¹⁶ Ω m² in the ab plane and 262 along c, with a harmonic mean of 21.1."]}, "run_times": {"this_property": ["r²SCAN single point with band energies, 5 runs (4 atoms, 578 k-points): from 14 s (bands at 320 k-points) to 26 s (bands at 598 k-points) on 4 vCPUs (Intel Xeon), summing to 94 s.", "BoltzTraP2, band interpolation and Boltzmann transport, 3 runs (4 atoms, 3 bands): from 5 s (111 irreducible k-points) to 6 s (598 irreducible k-points) on 4 vCPUs (AMD EPYC), summing to 16 s.", "Together these used 7.3 vCPU-minutes."]}}